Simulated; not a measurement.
{"formula": "Hf2ZrPt4Sb4", "space_group": "I-42m", "property": "point defect", "of": {"defect": "N on Sb's site", "site": ["Sb", "4e", 0, 0, 0.2662]}, "method": {"name": "HSE06 supercell at one k-point, with the atoms held where r²SCAN left them after a search in PBEsol, and corrected for its size", "program": "VASP 6.6.1, with our DFT code for the band gap and the permittivities, and pydefect 0.10.1 for the correction"}, "notes": ["This method has missed carriers that trap themselves on low-spin Co in its oxides, so it may miss one on Pt here, and a level near a band edge may in truth be deeper.", "An electron that might trap itself beside it wasn't sought. Only the nearest neighbours are listed, so longer bonds may be left out.", "The remaining notes are on the crystal's structure and ground state.", "The gap in r²SCAN is typically 20 to 30% too narrow, by our tests.", "With spin–orbit coupling a gap in r²SCAN is usually too narrow, so it needn't be nearer the real one than the gap without."], "caution": "Some of these results are doubtful; see the notes after them.", "values": {"host_band_gap_eV": 1.47, "stable_charges": [0, -1, -2], "transition_levels": [{"charges": "0/-1", "above_valence_band_eV": null, "below_conduction_band_eV": null}, {"charges": "-1/-2", "above_valence_band_eV": null, "below_conduction_band_eV": null}]}, "structure": {"cell": {"a": 6.371, "c": 12.482}, "sites": [["Hf", "4d", 0, 0.5, 0.25], ["Zr", "2a", 0, 0, 0], ["Pt", "8i", 0.2358, 0.2358, 0.1321], ["Sb", "4c", 0, 0.5, 0], ["Sb", "4e", 0, 0, 0.2662]], "relaxed_in": "r²SCAN", "starting_structure": "a calculated one from the Open Quantum Materials Database"}, "ground_state": {"method": "r²SCAN", "program": "our DFT code", "energy_above_hull_meV_per_atom": 0, "magnetic_order": "none"}, "notes_on_the_results": {"notes": ["Charges from +2 to −4 were calculated, in a supercell of 55 atoms whose images lie 11.8 Å apart. There, at one mean-value k-point, away from Γ, VASP relaxed 31 defect structures with PBEsol, and then, with r²SCAN, the best at each charge that the defect held. A relaxation stops, often at its first step in the second functional, once it is predicted to gain under 4 meV more in the first or 8 meV in the second, and that gain is counted. One that runs out of steps may have up to 50 meV left. The size correction (after Kumagai and Oba) uses a static permittivity of 17.8 to 18.4 by axis. Of two sites it is on the one that is lowest at a charge of 0, by 0.33 eV in PBEsol. Its other charges were started only there, and on another site its levels may differ.", "VASP then ran HSE06 on four of the defect's structures and on the perfect cell, with the atoms held. Those are the states that were stable in r²SCAN or might become so, and the hybrid hasn't tested any other charge. The valence-band top is the perfect cell's highest level, moved by r²SCAN's step from its k-point to the true top, and the gap of 1.5 eV is HSE06's by our DFT code. These values leave out spin–orbit coupling, which narrows the ground state's gap by 0.15 eV.", "A carrier that is widely spread in r²SCAN isn't shown to be localised in the hybrid. In so small a cell its exchange with itself and the size correction then make its level too deep, so that isn't settled. In our tests such acceptors came out 0.15 to 0.35 eV deeper than measured.", "As the Fermi level rises through the gap, the defect's charge goes from 0 to −1, then −2. (0/−1) isn't settled, and came out 0.50 eV above the valence-band top and 0.97 eV below the conduction-band bottom. (−1/−2) isn't settled, and came out 0.64 eV above the valence-band top and 0.83 eV below the conduction-band bottom. No positive state was found to be stable in the gap.", "Counting from the valence-band top, the study from r²SCAN's energies, in the same gap, has (0/−1) at 0.30 eV; (−1/−2) at 0.46 eV. Not all of that study's levels are settled.", "At a charge of 0, it has 2 Hf at 2.07 Å and 1 Pt at 2.17 Å, where Sb had 4 Pt at 2.70 Å and 4 Hf at 3.19 Å (of which 2 Hf are now 4.40 Å away and 3 Pt are now 3.10 to 4.30 Å away), and lies 1.5 Å off the site. At a charge of −1, with one unpaired electron and 54% of the atoms' spin on one N, two Hf, one Zr and one Pt, it has 2 Hf at 2.05 Å and 1 Pt at 2.16 Å, where Sb had 4 Pt at 2.70 Å and 4 Hf at 3.19 Å (of which 2 Hf are now 4.47 Å away and 3 Pt are now 3.13 to 4.20 Å away), and lies 1.6 Å off the site. At a charge of −2, it has 2 Hf at 2.04 Å and 1 Pt at 2.18 Å, where Sb had 4 Pt at 2.70 Å and 4 Hf at 3.19 Å (of which 2 Hf are now 4.46 Å away and 3 Pt are now 3.11 to 4.17 Å away), and lies 1.6 Å off the site."], "on_the_method": {"known_error": "This sort of defect wasn't checked systematically, but donors' levels deeper than 0.1 eV were 0.3 eV from measured ones on average, and anion vacancies' 0.5 eV."}}, "run_times": {"this_property": ["Our DFT code, r²SCAN single point (11 atoms, 36 k-points): 18 s on 4 vCPUs (Intel Xeon).", "Our DFT code, HSE06 single point with band energies (11 atoms, 75 k-points, bands at 5 k-points): 4.5 min on 16 vCPUs (Intel Xeon).", "Our DFT code, r²SCAN single point with band energies (11 atoms, 75 k-points, bands at 4 k-points): 11 s on 4 vCPUs (Intel Xeon).", "Our DFT code, r²SCAN DFPT Γ-point phonons, permittivity and Born charges with their ground state (11 atoms, 75 k-points, further k-points of its own for the field's response): 86 s on 16 vCPUs (AMD EPYC).", "pydefect, finite-size charge corrections, 37 runs: 1 to 3 s each on 4 vCPUs (AMD EPYC), summing to 91 s.", "Its runs, timed or not, include those on the perfect crystal, and the semilocal search for the defect's structures."]}}